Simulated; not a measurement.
{"formula": "Ti7P4", "space_group": "C2/m", "property": "orbital make-up of the electronic states", "method": {"name": "r²SCAN, with Löwdin's projections of the states", "program": "our DFT code", "known_error": "In our tests on 61 crystals, our DFT code and VASP agreed within 0.05 eV on a centre and 1 point on a share nine times in ten, but another choice of orbitals often changes a share by 10 to 60% of itself, and typically moves a centre by 0.1 eV, or by 0.3 for an early metal's d and 0.7 for a metal's p."}, "notes": ["Our DFT code projects the states on free atoms' orbitals, made orthogonal by Löwdin's method, and our own script averages over energy, so counts and shares are approximate.", "A shell's centre is the mean energy of the middle 80% of its filled states, over all its element's atoms, and its marks are the means around their 10% and 90% points. Its count includes its share of the bonds, so a formally empty shell has one too.", "Energies are from the Fermi level, and states are counted down to −17 eV. A shell may have gaps between its marks, so its centre is a mean and needn't be a level. Weight in a distant band can pull a mark far out, and the centre too.", "Densities of states are of both spins, and are converged to about 5%, except beside narrow peaks and in dips. Those at the Fermi level are averaged over about 0.1 eV, so beside a steep edge they take in its tail.", "The rest of the states lies in shells that aren't named, such as most elements' outer s, or in no orbital, as between the atoms. Most metals' empty p shells aren't projected on, so their neighbours' counts and shares take in part of that weight."], "caution": "The crystal's structure or ground state is in some doubt; see the notes after the results.", "structure": {"cell": {"a": 14.6, "b": 3.398, "c": 13.604, "beta": 104.76}, "sites": [["Ti", "2a", 0, 0, 0], ["Ti", "2d", 0, 0.5, 0.5], ["Ti", "4i", 0.0036, 0, 0.6631], ["Ti", "4i", 0.179, 0, 0.5416], ["Ti", "4i", 0.1964, 0, 0.3075], ["Ti", "4i", 0.2054, 0, 0.7941], ["Ti", "4i", 0.3396, 0, 0.0317], ["Ti", "4i", 0.4293, 0, 0.8301], ["P", "4i", 0.0616, 0, 0.8498], ["P", "4i", 0.1782, 0, 0.1097], ["P", "4i", 0.3697, 0, 0.3426], ["P", "4i", 0.3728, 0, 0.6042]], "relaxed_in": "r²SCAN", "starting_structure": "a calculated one from the Materials Project"}, "values": {"filled_shells": {"Ti 3d": {"electrons_per_atom": 3.0, "centre_eV": -1.78, "lower_mark_eV": -5.6, "upper_mark_eV": -0.3}, "P 3p": {"electrons_per_atom": 3.9, "centre_eV": -4.12, "lower_mark_eV": -5.7, "upper_mark_eV": -2.5}}, "states_at_the_fermi_level_per_eV_per_atom": 0.64, "mean_states_per_eV_per_atom_in_ranges_from_the_fermi_level": {"−1.5 to 0 eV": 0.92, "−0.3 to 0 eV": 0.73, "0 to 0.3 eV": 0.65, "0 to 1.5 eV": 0.61}, "shares_at_the_fermi_level_percent": {"Ti 3d": 90, "P 3p": 3, "the rest": 7}, "states_at_the_fermi_level_per_eV_per_atom_of_its_element": {"Ti 3d": 0.9, "P 3p": 0.06}}, "ground_state": {"method": "r²SCAN", "program": "our DFT code", "energy_above_hull_meV_per_atom": 0, "magnetic_order": "ferromagnetic", "kind_of_order_is_decided_in_this_method": false}, "notes_on_the_results": {"notes": ["Within 1.5 eV of the Fermi level the density of states, per eV and atom and averaged over about 0.1 eV, is highest (1.11) at −0.85 eV. It stays above half of that from −1.43 to +0.38 eV. Within 1.5 eV of the Fermi level it is lowest (0.38) at the lower end of that range.", "The remaining notes are on the crystal's structure and ground state.", "The magnetic order is undecided, since the lowest states are too close to rank with confidence. DFT often gives a metal weak moments that the real one lacks, so this one's may not be real."]}, "run_times": {"this_property": ["Our DFT code, r²SCAN single point with density of states (22 atoms, 363 k-points, 2,000-point k-mesh for the density of states, spin-polarised): 4.7 min on 16 vCPUs (AMD EPYC)."]}}